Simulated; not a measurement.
{"formula": "FeC2O4·2H2O", "space_group": "C2/c", "property": "magnetic ordering temperature, exchange couplings and magnons", "method": {"name": "r²SCAN+U+rVV10 (U = 2.5 eV on Fe) fit to collinear orders' energies, with a classical Monte Carlo", "program": "The DFT code and UppASD 6.0.2", "known_error": "On oxides and fluorides with a U it was mostly too low, and came within a quarter of the measured ordering temperature for 7 of 9 in our first test but only 1 of 11 in a second, where it gave 0.1 to 2 times the measured one, and it was far too high for a ferromagnetic iodide."}, "notes": ["The couplings are from the energies of collinear orders, with the relaxed crystal held. 16 runs were made, in cells of up to 52 atoms. The k-meshes have 20 to 48 points.", "The Curie–Weiss temperature is much rougher than an ordering temperature, and can have the wrong sign where couplings compete.", "A coupling's neighbours are the number of such pairs that an atom of its first site has, on average.", "With the same couplings, quantum spins S would have mean-field and Curie–Weiss temperatures (S + 1)/S times as large as these classical ones.", "With a U the couplings and magnons may still be too strong. Classical spins order too low, which can hide that in the temperature.", "The remaining notes are on the crystal's structure and ground state.", "In our tests on oxides, the gap in r²SCAN with a U missed measured ones by 0.5 eV on average, and was about as often too wide as too narrow.", "r²SCAN+U+rVV10 can choose the wrong magnetic order, or give one to a crystal that really has none."], "caution": "Some of these results are doubtful; see the notes after them.", "structure": {"cell": {"a": 11.026, "b": 5.555, "c": 9.374, "beta": 124.17}, "sites": [["Fe", "4e", 0, 0.0571, 0.25], ["H", "8f", 0.1729, 0.1575, 0.1445], ["H", "8f", 0.2731, -0.123, 0.8472], ["C", "8f", 0.051, 0.4418, 0.8499], ["O", "8f", 0.0878, 0.3568, 0.4232], ["O", "8f", 0.0882, 0.24, 0.9217], ["O", "8f", 0.1891, 0.0576, 0.2396]], "relaxed_in": "r²SCAN+U+rVV10 (U = 2.5 eV on Fe)", "starting_structure": "a measured one from the Crystallography Open Database"}, "values": {"neel_temperature_K": null, "mean_field_temperature_K": 23, "curie_weiss_temperature_K": -23, "model_keeps_the_order": true, "magnon_bandwidth_meV": 2.9, "fastest_magnon_speed_km_per_s": 2.4, "mean_spins_with_what_they_induce_μB": {"Fe": 4.0}, "chief_couplings": [{"pair": "Fe–Fe", "distance_Å": 4.73, "neighbours": 2, "spins": "half opposed", "J_meV": 0.0}, {"pair": "Fe–Fe", "distance_Å": 5.28, "neighbours": 2, "spins": "opposed", "J_meV": -0.07}, {"pair": "Fe–Fe", "distance_Å": 5.56, "neighbours": 2, "spins": "opposed", "J_meV": -2.85}, {"pair": "Fe–Fe", "distance_Å": 5.91, "neighbours": 2, "spins": "parallel", "J_meV": 0.0}, {"pair": "Fe–Fe", "distance_Å": 6.17, "neighbours": 4, "spins": "half opposed", "J_meV": -0.01}, {"pair": "Fe–Fe", "distance_Å": 6.8, "neighbours": 2, "spins": "half opposed", "J_meV": 0.0}, {"pair": "Fe–Fe", "distance_Å": 8.24, "neighbours": 4, "spins": "half opposed", "J_meV": 0.0}]}, "ground_state": {"method": "r²SCAN+U+rVV10", "program": "dft", "energy_above_hull_meV_per_atom": 41, "magnetic_order": "antiferromagnetic"}, "notes_on_the_results": {"notes": ["They are fitted to E = −Σ J e·e over pairs of unit vectors, so a positive J favours parallel spins. There are 7 couplings, out to 8.2 Å, which take in those of longer bonds. The fit has no separate term for one bond within that reach, at 7.76 Å, so its coupling is either missing or taken in by others. The fit misses the energies by 0.00 meV per spin, where those energies span 5.9 meV per spin.", "All of one atom's couplings add up to: Fe +5.82 meV. In such a sum each counts as positive where it favours this order. In the model, parallel spins lie 5.9 meV per spin above this order, with the structure held.", "This order isn't quite stable in the model, but cooling it in UppASD finds nothing that is lower by a thousandth of its energy.", "In a classical Monte Carlo (UppASD) it orders at 3.3 K, against 23 K in mean field. Its couplings of over a twentieth of the strongest join the spins only into chains. The Monte Carlo's figure then rests on what little holds the order together, and on the shape of the sample that was simulated, so it isn't given as a value. Whether and where the real crystal orders would also depend on quantum fluctuations and on the anisotropy, which is left out.", "The magnons are from linear spin-wave theory without anisotropy. The long waves' speed in the slowest direction couldn't be settled.", "The remaining notes are on the crystal's structure and ground state.", "Its volume ends 8% smaller and its cell's a ends 9% shorter than in the measured structure from which it began. The calculation leaves out thermal and zero-point expansion."]}, "run_times": {"this_property": ["r²SCAN+U+rVV10 single point, 16 runs (spin-polarised): from 9 s (26 atoms, 48 k-points) to 34 s (52 atoms, 24 k-points) on 16 vCPUs, summing to 4.7 min.", "UppASD, classical Heisenberg Monte Carlo temperature scan with the model's ground state and spin waves (4 spins and 36 couplings per cell, supercells of some thousands of spins): 20 s on 16 vCPUs (AMD EPYC).", "Together these used 80 vCPU-minutes."]}}